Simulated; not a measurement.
{"formula": "ZrMn2Si2", "space_group": "I4/mmm", "property": "magnetic moments under pressure", "method": {"name": "r²SCAN, from cells of slightly less and more volume with the shape and atoms relaxed, at 0 K", "program": "dft", "known_error": "In our tests of r²SCAN on three strongly magnetic metals, the net moment's fall with pressure was within 12% of the measured one in two of them, but three times too small in YFe₂, and in 29 crystals whose d ln m/d ln V was 1 or more, another meta-GGA found no magnetic order in half, and typically differed by a factor of two in the rest."}, "notes": ["r²SCAN can give V, Cr or Mn moments that are too large, or that the real metal lacks, and may then make it far too soft. In one test, on ten metals in which a third or more of the atoms were of those elements and had at least 1 μB, three bulk moduli were 24 to 43% below the measured ones, and the rest within 18%.", "The remaining notes are on the crystal's structure and ground state.", "r²SCAN can give a metal moments that are too large, or that the real one lacks, and can choose the wrong order."], "structure": {"cell": {"a": 3.725, "c": 10.435}, "sites": [["Zr", "2a", 0, 0, 0], ["Mn", "4d", 0, 0.5, 0.25], ["Si", "4e", 0, 0, 0.3883]], "relaxed_in": "r²SCAN", "starting_structure": "a calculated one from the Open Quantum Materials Database"}, "values": {"log_moment_slope_with_log_volume": 1.44, "hydrostatic_bulk_modulus_GPa": 155}, "ground_state": {"method": "r²SCAN", "program": "dft", "energy_above_hull_meV_per_atom": 0, "magnetic_order": "ferromagnetic"}, "notes_on_the_results": {"notes": ["With 2% less and more volume (steps of 0.02 in ln V), and the shape and atoms relaxed, in the same magnetic order, the pressure changes by +3.23 and −2.96 GPa, which is a bulk modulus of 155 GPa. Each 1% of volume changes a by 0.32% and c by 0.36%.", "The integral of the spin density's size, which is 1.10 μB per atom, changes by −2.89% when squeezed and by +2.87% when stretched, so d ln m/d ln V is 1.44. The net moment changes by −0.093 and +0.088 μB per formula unit."]}, "run_times": {"this_property": ["r²SCAN relaxation in a fixed cell, 5 runs (5 atoms, 1,200 k-points, spin-polarised): from 7 s (1 step) to 11 s (3 steps) on 16 vCPUs (AMD EPYC), summing to 43 s."]}}